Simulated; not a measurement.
{"formula": "CdCr2O4", "space_group": "Fd-3m", "property": "relaxed structure and formation energy", "method": {"name": "r²SCAN+U (U = 1 eV on Cr)", "program": "dft", "known_error": "On oxides and halides with a U in our tests, it missed measured formation enthalpies by 0.03 eV per atom and volumes by 1% on average. Its competing phases and elements may have used any of our builds. Put on one zero, their energies agreed within 0.13 meV per atom in nine of ten, but about one magnetic run in fifty ended in another state."}, "notes": ["A learned potential took the relaxation's first steps, and DFT finished it. No distortion of lower symmetry was looked for, except any that an order of spins or orbitals brings, so the crystal may be unstable against one.", "The hull is built from a list of measured and predicted phases of these elements, in the same method. Most of those were relaxed by a learned potential and then loosely by DFT, which in a few left the potential's cell as it was.", "The energies of the metals with a U, and of O₂, F₂ and Cl₂, each have a shift that is fitted to measured formation enthalpies.", "The formation energy is relative to hcp Cd, Cr's fitted energy and O₂'s fitted energy.", "Our list of phases has no other structure of this formula, so none was compared.", "In our tests on oxides, the gap in r²SCAN with a U missed measured ones by 0.5 eV on average, and was about as often too wide as too narrow.", "r²SCAN+U can choose the wrong magnetic order, or give one to a crystal that really has none."], "structure": {"origin_choice": 2, "cell": {"a": 8.625}, "sites": [["Cd", "8a", 0.125, 0.125, 0.125], ["Cr", "16d", 0.5, 0.5, 0.5], ["O", "32e", 0.2685, 0.2685, 0.2685]], "relaxed_in": "r²SCAN+U (U = 1 eV on Cr)", "before_relaxation": {"source": "a measured one from the Crystallography Open Database", "space_group": "Fd-3m", "origin_choice": 2, "cell": {"a": 8.596}, "sites": [["Cd", "8a", 0.125, 0.125, 0.125], ["Cr", "16d", 0.5, 0.5, 0.5], ["O", "32e", 0.2646, 0.2646, 0.2646]]}}, "values": {"formation_energy_eV_per_atom": -2.118, "energy_above_hull_meV_per_atom": 0, "band_gap_eV": 2.52, "gap_is_direct": false, "least_direct_gap_eV": 2.61, "density_g_per_cm3": 5.81, "volume_Å3_per_atom": 11.46, "magnetic_order": "ferromagnetic", "kind_of_order_is_decided_in_this_method": true, "net_moment_μB_per_formula_unit": 6.0, "dimensions_of_bonding": 3, "is_polar": false, "nearest_neighbours_Å": {"Cr–O": 2.01, "Cd–O": 2.14}, "neighbours": {"Cd": "4 O at 2.14 Å [CdO₄ tetrahedron]", "Cr": "6 O at 2.01 Å [CrO₆ octahedron, angles 81 to 99°]", "O": "3 Cr at 2.01 Å and 1 Cd at 2.14 Å"}, "shortest_distances_of_other_pairs_Å": {"Cr–Cr": 3.05, "Cd–Cr": 3.58, "Cd–Cd": 3.73}, "lowest_mixture_of_other_formulas": [{"formula": "Cr2O3", "space_group": "R-3c", "share_of_atoms": 0.714, "formation_energy_eV_per_atom": -2.375, "structure_is_from": "the Materials Project"}, {"formula": "CdO", "space_group": "Fm-3m", "share_of_atoms": 0.286, "formation_energy_eV_per_atom": -1.331, "structure_is_from": "the Materials Project"}], "energy_above_that_mixture_meV_per_atom": -42}, "measured": ["Measured at an unlisted temperature: a = 8.596 Å (Raccah et al., Journal of Applied Physics, 1966; COD 9012052). The relaxed volume is 1.0% larger. In the measured cell, the relaxed fractional coordinates put every atom within 0.06 Å of its measured place.", "The measured magnetic order is antiferromagnetic, in a spiral, with the crystal distorted to tetragonal, by spherical neutron polarimetry, at low temperature (Matsuda et al., Physical Review B, 2007).", "The measured Néel temperature is 7.8 K, from the specific heat, on a single crystal (Kant et al., arXiv:0906.3639, 2009).", "The measured Weiss temperature is −71 K, from the magnetic susceptibility, on a polycrystal (Rudolf et al., arXiv:cond-mat/0701080, 2007).", "The measured linear thermal expansion is about 5 × 10⁻⁶/K, at room temperature, by capacitance dilatometry, on a single crystal (Kitani, thesis, 2015).", "The measured highest Raman-active phonon that isn't an LO mode is 647 cm⁻¹, at 290 K, by Raman scattering, on a single crystal (Kant et al., Physical Review B, 2009).", "The measured electronic permittivity is 4.6, by infrared reflectivity, on a single crystal (Kant et al., arXiv:0906.3639, 2009).", "A real order can be non-collinear, or repeat over a longer distance than any of the few arrangements that are calculated.", "Measured: density 5790 kg/m³.", "Measured: density 5.79 g/cm³ (cubic, 290 K).", "Measured: volume 11.34 Å³/atom (diffraction)."], "notes_on_the_results": {"notes": ["Through its 4 O, Cd shares corners with 12 Cr. Through its 6 O, Cr shares edges with 6 Cr, and corners with 6 Cd.", "The relaxed crystal is itself among the listed phases, one from the Materials Project, and the Materials Project or the COD lists a sample in its space group.", "Occupations of the d shells' natural orbitals, out of 1 for each spin, with U = 1 eV on Cr: Cr, majority 0.98 × 3, 0.31 × 2 and minority 0.23 × 2, 0.09, 0.08 × 2.", "The band gap runs from the top of the valence bands at a point near k = (1, 0.21, 0.21) in the majority spin to the bottom of the conduction bands at Γ in the other. The least direct gap within one spin lies at a point near k = (0.95, 0, 0). Here k is in the reciprocal axes of the conventional cell."]}, "run_times": {"relaxation_and_ground_state": ["r²SCAN+U single point, 9 runs: from 5 s (14 atoms, 4×4×4 k-mesh, light settings) to 21 s (28 atoms, 32 k-points, spin-polarised, light settings) on 4 vCPUs (AMD EPYC), summing to 1.7 min.", "r²SCAN+U single point, 2 runs (28 atoms, 108 k-points, spin-polarised): 14 to 18 s each on 16 vCPUs (AMD EPYC).", "r²SCAN+U relaxation (14 atoms, 4×4×4 k-mesh, spin-polarised, 4 steps): 13 s on 4 vCPUs (AMD EPYC).", "r²SCAN+U relaxation, 2 runs (28 atoms, spin-polarised, 5 steps): 14 s (32 k-points) and 17 s (36 k-points) on 16 vCPUs (AMD EPYC).", "r²SCAN+U single point with band energies, 3 runs (14 atoms, 6×6×6 k-mesh, spin-polarised): from 12 s (bands at 17 k-points) to 19 s (bands at 33 k-points) on 4 vCPUs (AMD EPYC), summing to 45 s.", "Together these used 27 vCPU-minutes."]}}